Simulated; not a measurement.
{"formula": "VMnRuIr", "space_group": "F-43m", "property": "altermagnetism and spin splitting", "method": {"name": "r²SCAN", "program": "dft", "known_error": "Its classing of a given order agreed with a second analysis for all 137 antiferromagnets in our tests, so it is as sure as the calculated order and structure."}, "notes": ["These values belong to the calculated collinear order, which may well not be the real one, and another order would have others.", "The values leave out spin–orbit coupling.", "The remaining notes are on the crystal's structure and ground state.", "A non-collinear magnetic order, of which none was calculated, may be lower.", "r²SCAN can give a metal moments that are too large, or that the real one lacks, and can choose the wrong order."], "caution": "The crystal's structure or ground state is in some doubt; see the notes after the results.", "structure": {"cell": {"a": 6.025}, "sites": [["V", "4a", 0, 0, 0], ["Mn", "4b", 0.5, 0.5, 0.5], ["Ru", "4c", 0.25, 0.25, 0.25], ["Ir", "4d", 0.75, 0.75, 0.75]], "relaxed_in": "r²SCAN", "starting_structure": "a calculated one from the Alexandria database"}, "values": {"is_altermagnet": false, "largest_spin_moment_within_a_sphere_μB": 3.78}, "ground_state": {"method": "r²SCAN", "program": "dft", "energy_above_hull_meV_per_atom": 8, "magnetic_order": "antiferromagnetic", "kind_of_order_is_decided_in_this_method": false}, "notes_on_the_results": {"notes": ["In the calculated order, spins are opposed in 1/4 of the Mn–Mn pairs at 4.26 Å and in half at 6.02 Å. The real crystal's pattern can be another.", "It isn't an altermagnet, since a translation takes one spin's atoms to the other's, which makes the two spins' bands the same at every k-point. None of the orders that were searched is one.", "The remaining notes are on the crystal's structure and ground state.", "The magnetic order is undecided, since the lowest states are too close to rank with confidence.", "In its magnetic order, a distortion shifts atoms by up to 0.02 Å, which is averaged out in the structure that is given."]}}